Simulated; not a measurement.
{"formula": "Cs2O", "space_group": "R-3m", "property": "point defect", "of": {"defect": "Na on Cs's site"}, "method": {"name": "r²SCAN+rVV10 supercell at one k-point, searched from several starting structures in PBEsol, corrected for its size, and set against HSE06's band edges", "program": "VASP 6.6.1, with our DFT code for the band edges and the permittivity, and pydefect 0.10.1 for the correction"}, "notes": ["Charges from +2 to −2 were calculated, in a supercell of 48 atoms whose images lie 11.5 Å apart. There, at one mean-value k-point, away from Γ, VASP relaxed 18 defect structures with PBEsol, and then, with r²SCAN+rVV10, the best at each charge that the defect held. A relaxation stops, often at its first step in the second functional, once it is predicted to gain under 4 meV more in the first or 8 meV in the second, and that gain is counted. One that runs out of steps may have up to 50 meV left. The size correction (after Kumagai and Oba) uses a static permittivity of 5.5 to 13.6 by axis.", "O₂ is taken as no richer than at 1000 K and 1 bar, and all else is at 0 K.", "An electron that might trap itself beside it wasn't sought. Only the nearest neighbours are listed, so longer bonds may be left out.", "The remaining notes are on the crystal's structure and ground state.", "The gap in r²SCAN+rVV10 is typically 20 to 30% too narrow, by our tests."], "caution": "Some of these results are doubtful; see the notes after them.", "values": {"host_band_gap_eV": 2.26, "stable_charges": [0], "transition_levels": [], "formation_energy_with_fermi_level_at_valence_band_top_eV": {"0": 0.28, "-1": 2.58}, "formation_energy_with_fermi_level_in_mid_gap_eV": 0.28, "growth_for_these_energies": {"favours_the_defect": "most", "chemical_potentials_from_elements_at_0_K_eV": {"Na": -0.37, "Cs": -0.09}, "in_equilibrium_with": ["solid CsNaO (structure by analogy)"]}}, "structure": {"cell": {"a": 4.132, "c": 19.421}, "sites": [["Cs", "6c", 0, 0, 0.2553], ["O", "3a", 0, 0, 0]], "relaxed_in": "r²SCAN+rVV10", "starting_structure": "a measured one from the Crystallography Open Database"}, "ground_state": {"method": "r²SCAN+rVV10", "program": "our DFT code", "energy_above_hull_meV_per_atom": 0, "magnetic_order": "none"}, "notes_on_the_results": {"notes": ["Aligned by the mean electrostatic potential, HSE06's valence-band top lies 0.58 eV below r²SCAN+rVV10's, and its conduction-band bottom 0.12 eV above r²SCAN+rVV10's, whose gap is 1.57 eV with the supercell's settings. Unless it is said below, a deep level stays put while those edges move, so its depth changes by that edge's shift.", "No negative state was found to be stable in the gap (though the crossing (0/−1) lies only 0.04 eV inside the conduction band).", "At a charge of 0, it has 3 O at 2.33 Å, where Cs had 3 O at 2.83 Å, and lies 0.8 Å off the site. At a charge of +1 the defect has the localised hole. 76% of its orbital is on one O. The O's bond to Na, of 2.33 Å, lengthens by 0.03 Å, and its 5 bonds to Cs, of 2.82 to 2.92 Å, change by between −0.04 and +0.20 Å.", "At a charge of +2 it or the atoms near it can rearrange, but the best such structure that was found misses being stable by 0.27 eV where it comes nearest: it has 3 O at 2.18 Å, where Cs had 3 O at 2.83 Å, and lies 0.7 Å off the site, and 2 O atoms have moved 1.3 to 1.4 Å towards the defect's site, and two O have formed a bond of 1.54 Å.", "The following capture's numbers are only for information, and aren't settled, since the energy of one of its two charges isn't. At a charge of +1 the defect can capture an electron from the conduction-band bottom, which frees 2.03 eV. The atoms then move, by 3.9 amu^½ Å in mass-weighted distance, and give 0.42 eV to phonons, so the emission peaks at 1.61 eV. Of that relaxation, 0.22 eV is the correction for the cell's size, mostly for the ions' polarisation beyond it. The motion and its forces are only those within the cell. By the forces that set off that motion, the phonons' mean energy is 26 meV, and so the Huang–Rhys factor is 16. That makes the band 0.25 eV wide at half its height in the cold, and 0.36 eV at 300 K. The two states' parabolas cross 1.5 eV up, which is the classical barrier to capture without light. Any error in HSE06's gap passes into these energies.", "A hole traps itself beside it by 0.23 eV, and in the perfect crystal by 0.23 eV, so the defect hardly binds it, and the energy and levels at a charge of +1 aren't counted.", "These numbers aren't settled, and are only for information. With the Fermi level at the valence-band top, the formation energy came out at 0.33 eV at a charge of +2 and 0.05 eV at +1. A localised carrier's energy is from an orbital of the distorted cell without it, and moves with its band edge from r²SCAN to HSE06. Counted from the valence-band top, the runs put the level (+1/0) at 0.23 eV.", "With the Fermi level at the valence-band top, the formation energy is 5.83 eV at a charge of −2. By these runs that charge is never stable, and in a larger cell the defect may not keep it."], "on_the_method": {"known_error": "This sort of defect wasn't checked systematically, but donors' levels deeper than 0.1 eV were 0.4 eV from measured ones on average, and anion vacancies' 0.6 eV; formation energies were 0.5 eV off for Schottky and Frenkel pairs, nearly all in halides, and a like calculation of neutral oxygen vacancies was 0.8 eV off."}}, "run_times": {"this_property": ["Our DFT code, r²SCAN single point, 2 runs (3 atoms): 4 s (108 k-points) and 6 s (500 k-points) on 4 vCPUs (AMD EPYC).", "Our DFT code, r²SCAN single point with band energies, 3 runs (3 atoms, 108 k-points): from 4 s (bands at 11 k-points) to 5 s (bands at 19 k-points) on 4 vCPUs (AMD EPYC), summing to 14 s.", "Our DFT code, HSE06 single point with band energies (3 atoms, 108 k-points, bands at 1 k-point): 6 s on 16 vCPUs (AMD EPYC).", "Our DFT code, r²SCAN single point with band energies (3 atoms, 196 k-points, bands at 4 k-points): 3 s on 4 vCPUs (AMD EPYC 9R45).", "Our DFT code, r²SCAN DFPT Γ-point phonons, permittivity and Born charges with their ground state (3 atoms, 196 k-points, further k-points of its own for the field's response): 29 s on 4 vCPUs (Intel Xeon Platinum 8488C).", "pydefect, finite-size charge corrections, 21 runs: 2 to 5 s each on 4 vCPUs (Intel Xeon), summing to 53 s.", "Its runs, timed or not, include those on the perfect crystal, and any on an element, but not those behind its hull of competing phases."]}}